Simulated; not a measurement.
{"formula": "SrPd2Au10", "space_group": "Fmmm", "property": "electric field gradients and quadrupole couplings", "method": {"name": "r²SCAN", "program": "our DFT code", "known_error": "These runs use's own PAW data, which differ from the ground state's."}, "notes": ["The gradients are for atoms at rest. Vzz is the tensor's principal value of largest size. A coupling is the size of eQVzz/h, for the isotope's tabulated quadrupole moment Q (Stone, IAEA, INDC(NDS)-0833, 2021). A site's number counts its element's sites in the structure's order.", "Spin–orbit coupling is left out, which can move the gradients at and beside Au. In our tests it moved some heavy elements' by next to nothing, and Bi's in Bi₂Se₃ by over half."], "caution": "Some of these results are doubtful; see the notes after them.", "values": {"sites": {"Sr": {"Vzz_1e21_V_per_m2": -1.77, "asymmetry": 0.73, "isotope": "87Sr", "quadrupole_coupling_size_MHz": 13.1, "highest_NQR_line_MHz": 2.08}, "Pd": {"Vzz_1e21_V_per_m2": -5.4, "asymmetry": 0.54, "isotope": "105Pd", "quadrupole_coupling_size_MHz": 86.2, "highest_NQR_line_MHz": 24.6}, "Au1": {"Vzz_1e21_V_per_m2": -17.1, "asymmetry": 0.92, "Vzz_axis": "at 40° to its shortest bond (to Au)", "isotope": "197Au", "quadrupole_coupling_size_MHz": 226, "highest_NQR_line_MHz": 128}, "Au2": {"Vzz_1e21_V_per_m2": -21.4, "asymmetry": 0.01, "Vzz_axis": "at 32° to its shortest bond (to Pd)", "isotope": "197Au", "quadrupole_coupling_size_MHz": 284, "highest_NQR_line_MHz": 142}, "Au3": {"Vzz_1e21_V_per_m2": -12.6, "asymmetry": 0.82, "Vzz_axis": "at 36° to its shortest bond (to Pd)", "isotope": "197Au", "quadrupole_coupling_size_MHz": 167, "highest_NQR_line_MHz": 92.3}}}, "structure": {"cell": {"a": 5.671, "b": 13.171, "c": 13.167}, "sites": [["Sr", "4a", 0, 0, 0], ["Pd", "8d", 0.25, 0, 0.25], ["Au", "8e", 0.25, 0.25, 0], ["Au", "16m", 0, 0.1079, 0.3895], ["Au", "16m", 0, 0.1695, 0.1759]], "relaxed_in": "r²SCAN", "starting_structure": "a calculated one from the Alexandria database"}, "ground_state": {"method": "r²SCAN", "program": "our DFT code", "energy_above_hull_meV_per_atom": 26, "magnetic_order": "none"}, "notes_on_the_results": {"notes": ["By Löwdin's projections in our DFT code, Au1's d orbitals hold 9.73 electrons, and dxy + dx²−y² − (dxz + dyz)/2 − dz² is +0.03, with z along the axis of Vzz; Au2's d orbitals hold 9.74 electrons, and dxy + dx²−y² − (dxz + dyz)/2 − dz² is +0.04, with z along the axis of Vzz; Au3's d orbitals hold 9.79 electrons, and dxy + dx²−y² − (dxz + dyz)/2 − dz² is +0.03, with z along the axis of Vzz. These counts move charge from anions to cations, so they compare only between sites with like neighbours, and to about 0.03 electron. A positive imbalance makes Vzz more positive, but uneven p orbitals, which aren't counted, often outweigh it.", "The gradient at Pd is what is left of large parts that cancel. In our repeats of gradients over 0.3 × 10²¹ V/m² that passed our other checks, our DFT code's and VASP's sizes differed by over a quarter at 3 of 36 sites of Pd.", "The gradient at Au1, Au2 and Au3 is less sure than the known error says. Those of linear gold(I) were 11 to 38% too small, and those of square-planar gold(III) up to 1.9 mm/s off, most of all where the measured one is near zero.", "At Sr and Pd, a coarser mesh of k-points may change the gradient by up to a quarter, or by 0.04 × 10²¹ V/m² where it is small.", "Where the asymmetry is near 1, Vzz's sign and axis say little."]}, "run_times": {"this_property": ["Our DFT code, r²SCAN single point with electric field gradients (13 atoms, 768 k-points): 83 s on 4 vCPUs (Intel Xeon).", "Our DFT code, r²SCAN single point with electric field gradients on a coarser k-mesh as a check (13 atoms, 360 k-points): 96 s on 4 vCPUs (Intel Xeon).", "Our DFT code, r²SCAN single point (13 atoms, 360 k-points): 16 s on 16 vCPUs (AMD EPYC).", "Together these used 16 vCPU-minutes."]}}